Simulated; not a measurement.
{"formula": "Zn3InGaO6", "space_group": "Cm", "property": "spin–orbit splittings at the band edges", "method": {"name": "r²SCAN with spin–orbit coupling", "program": "dft", "known_error": "In our tests on 11 semiconductors with no atom heavier than tellurium, r²SCAN's split-off energies were typically 5% under the measured ones (in Carrier and Wei, arXiv:cond-mat/0403409), while its gaps are usually too narrow, and its spin splittings have had only one test against measurement (Sakano et al., arXiv:1205.3005)."}, "notes": ["The bands, and so the gap, were made self-consistent with spin–orbit coupling, with no atom moved.", "Coordinates of k are in the reciprocal axes of the conventional cell.", "The remaining notes are on the crystal's structure and ground state.", "The gap of an oxide of Zn, Cd, In or tetravalent Sn in r²SCAN is often half the real one."], "structure": {"cell": {"a": 27.829, "b": 3.276, "c": 11.397, "beta": 94.04}, "sites": [["Zn", "2a", 0, 0, 0], ["Zn", "2a", 0, 0, 0.4922], ["Zn", "2a", 0.0903, 0, 0.3397], ["Zn", "2a", 0.1863, 0, 0.0253], ["Zn", "2a", 0.1886, 0, 0.5268], ["Zn", "2a", 0.278, 0, 0.3732], ["Zn", "2a", 0.2821, 0, 0.876], ["Zn", "2a", 0.4981, 0, 0.2429], ["Zn", "2a", 0.4999, 0, 0.7431], ["Zn", "2a", 0.5948, 0, 0.0961], ["Zn", "2a", 0.7778, 0, 0.1225], ["Zn", "2a", 0.7828, 0, 0.6214], ["In", "2a", 0.3889, 0, 0.0594], ["In", "2a", 0.3903, 0, 0.5582], ["In", "2a", 0.8884, 0, 0.3086], ["In", "2a", 0.8918, 0, 0.8096], ["Ga", "2a", 0.0911, 0, 0.8452], ["Ga", "2a", 0.5942, 0, 0.5933], ["Ga", "2a", 0.6843, 0, 0.2747], ["Ga", "2a", 0.6901, 0, 0.7721], ["O", "2a", 0.0188, 0, 0.33], ["O", "2a", 0.0225, 0, 0.8318], ["O", "2a", 0.1011, 0, 0.518], ["O", "2a", 0.1054, 0, 0.0022], ["O", "2a", 0.1743, 0, 0.8415], ["O", "2a", 0.1824, 0, 0.3565], ["O", "2a", 0.2593, 0, 0.0319], ["O", "2a", 0.2604, 0, 0.5415], ["O", "2a", 0.3497, 0, 0.3873], ["O", "2a", 0.3517, 0, 0.8828], ["O", "2a", 0.4273, 0, 0.2324], ["O", "2a", 0.4305, 0, 0.7316], ["O", "2a", 0.5213, 0, 0.0829], ["O", "2a", 0.5242, 0, 0.5825], ["O", "2a", 0.5997, 0, 0.7631], ["O", "2a", 0.6104, 0, 0.2673], ["O", "2a", 0.6706, 0, 0.6137], ["O", "2a", 0.6782, 0, 0.1121], ["O", "2a", 0.7565, 0, 0.286], ["O", "2a", 0.7576, 0, 0.7851], ["O", "2a", 0.8495, 0, 0.1346], ["O", "2a", 0.8525, 0, 0.6379], ["O", "2a", 0.9291, 0, 0.9828], ["O", "2a", 0.9295, 0, 0.4825]], "relaxed_in": "r²SCAN", "starting_structure": "a calculated one from the Open Quantum Materials Database"}, "values": {"r²SCAN_gap_without_the_coupling_eV": 1.51, "r²SCAN_gap_with_the_coupling_eV": 1.5, "valence_top_at": "near k = (1, 0.13, 0)", "conduction_bottom_at": "Γ", "valence_spin_splitting_meV": 6, "conduction_spin_splitting_meV": 0, "conduction_spin_splitting_coefficient_α_eV_Å": "under 0.05"}, "measured": ["Measured on InGaZn3O6 (amorphous): optical gap 2.95 eV (298 K, nominal target composition, film Zn content differs, Tauc plot)."], "ground_state": {"method": "r²SCAN", "program": "dft", "energy_above_hull_meV_per_atom": 16, "magnetic_order": "none"}, "notes_on_the_results": {"notes": ["Without the coupling, neither edge is a threefold level that lies clear of the other bands, so no split-off energy is given.", "Spins at the valence edge: the band's two branches lie 5.9 meV apart. The edge is a valley away from the k-points at which time reversal makes them meet, so it has no linear coefficient. Of such points the band comes nearest to the edge at Γ, 31 meV lower, near which its branches part by 2αk, with α of 0.06 eV Å along [0 1 0] and next to nothing across it.", "Spins at the conduction edge: the band's two branches lie within 1 meV of each other. Near Γ they have no splitting that is linear in k, or one with a coefficient under 0.05 eV Å."]}, "run_times": {"this_property": ["r²SCAN+SOC single point with band energies (44 atoms, 40 k-points, with a search for the band edges over many further k-points): 4.2 min on 16 vCPUs (AMD EPYC)."]}}